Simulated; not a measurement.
{"formula": "Ga2Te5", "space_group": "I4/m", "property": "point defect", "of": {"defect": "Sb on Te's site", "site": ["Te", "8h", 0.1855, 0.3303, 0]}, "method": {"name": "HSE06 supercell at one k-point, with the atoms held where r²SCAN+rVV10 left them after a search in PBEsol, and corrected for its size", "program": "VASP 6.6.1, with our DFT code for the band gap and the permittivities, and pydefect 0.10.1 for the correction", "known_error": "Only two deep acceptors' levels were checked, which were 0.06 and 0.13 eV deeper than measured."}, "notes": ["Charges from +1 to −1 were calculated, in a supercell of 56 atoms whose images lie 13.2 Å apart. There, at one mean-value k-point, away from Γ, VASP relaxed seven defect structures with PBEsol, and then, with r²SCAN+rVV10, the best at each charge that the defect held. A relaxation stops, often at its first step in the second functional, once it is predicted to gain under 4 meV more in the first or 8 meV in the second, and that gain is counted. One that runs out of steps may have up to 50 meV left. The size correction (after Kumagai and Oba) uses a static permittivity of 13 to 27 by axis. Of two sites it is on the one that is lowest at a charge of −1, by 0.03 eV in PBEsol. Its other charges were started only there, and on another site its levels may differ.", "Only the nearest neighbours are listed, so longer bonds may be left out.", "The remaining notes are on the crystal's structure and ground state.", "Without spin–orbit coupling, a narrow gap in r²SCAN+rVV10 of a compound of Sb, Te, Hg or Tl can be too wide as well as too narrow."], "caution": "Some of these results are doubtful; see the notes after them.", "structure": {"cell": {"a": 8.004, "c": 6.862}, "sites": [["Ga", "4d", 0, 0.5, 0.25], ["Te", "2a", 0, 0, 0], ["Te", "8h", 0.1855, 0.3303, 0]], "relaxed_in": "r²SCAN+rVV10", "starting_structure": "a calculated one from the Materials Project"}, "values": {"host_band_gap_eV": 1.51, "stable_charges": [0, -1], "transition_levels": [{"charges": "0/-1", "above_valence_band_eV": null, "below_conduction_band_eV": null}]}, "ground_state": {"method": "r²SCAN+rVV10", "program": "our DFT code", "energy_above_hull_meV_per_atom": 0, "magnetic_order": "none"}, "notes_on_the_results": {"notes": ["VASP then ran HSE06 on two of the defect's structures and on the perfect cell, with the atoms held. Those are the states that were stable in r²SCAN or might become so, and the hybrid hasn't tested any other charge. The valence-band top is the perfect cell's highest level, moved by r²SCAN's step from its k-point to the true top, and the gap of 1.5 eV is HSE06's by our DFT code. These values leave out spin–orbit coupling, which narrows the ground state's gap by 0.05 eV.", "A carrier is widely spread in the hybrid. In so small a cell its exchange with itself and the size correction then make its level too deep, so that isn't settled. In our tests such acceptors came out 0.15 to 0.35 eV deeper than measured.", "As the Fermi level rises through the gap, the defect's charge goes from 0 to −1. (0/−1) isn't settled, and came out 0.29 eV above the valence-band top and 1.23 eV below the conduction-band bottom. No positive state was found to be stable in the gap.", "Counting from the valence-band top, the study from r²SCAN+rVV10's energies, in the same gap, has (0/−1) not settled.", "At a charge of −1, it has 2 Ga at 2.65 Å and 1 Te at 2.87 Å, where Te had 2 Ga at 2.64 Å and 1 Te at 3.03 Å. At a charge of 0, with one unpaired electron and 43% of the atoms' spin on one Te and one Sb, it has 2 Ga at 2.66 Å and 1 Te at 2.88 Å, where Te had 2 Ga at 2.64 Å and 1 Te at 3.03 Å.", "At a charge of 0 a carrier has a wide orbital, which in so small a cell gains up to 0.07 eV too much by exchange with itself, so it may be bound that much less. At a charge of 0 the structure wasn't relaxed in the hybrid, and may spread the hole too far in so polar a crystal, so its level may be deeper.", "The remaining notes are on the crystal's structure and ground state.", "Only estimates put some other structures of this formula higher, so one may still be lower. They rest on stored DFT results in our DFT code's r²SCAN, shifted by a fit to the scale of our DFT code's r²SCAN+rVV10. Only the shift depends on structures that a learned potential relaxed."]}, "run_times": {"this_property": ["Our DFT code, r²SCAN single point, 2 runs (7 atoms): 4 s (45 k-points) and 6 s (192 k-points) on 4 vCPUs (AMD EPYC).", "Our DFT code, r²SCAN single point with band energies, 3 runs (7 atoms): from 6 s (45 k-points, bands at 30 k-points) to 7 s (108 k-points, bands at 4 k-points) on 4 vCPUs (AMD EPYC), summing to 20 s.", "Our DFT code, HSE06 single point with band energies (7 atoms, 4×4×4 k-mesh, bands at 3 k-points): 37 s on 16 vCPUs (AMD EPYC).", "Our DFT code, r²SCAN DFPT Γ-point phonons, permittivity and Born charges with their ground state (7 atoms, 96 k-points, 7×7×7 k-mesh for the density and further k-points of its own for the field's response): 48 s on 16 vCPUs (AMD EPYC).", "pydefect, finite-size charge corrections, 8 runs: 2 s each on 4 vCPUs, summing to 16 s.", "Its runs, timed or not, include those on the perfect crystal, and the semilocal search for the defect's structures."]}}